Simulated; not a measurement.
{"formula": "ReSi", "space_group": "P2_13", "property": "relaxed structure and ground state", "method": {"name": "RPBE", "program": "dft", "in_general": "The crystal is relaxed with density functional theory in a plane-wave PAW code, using RPBE, a GGA functional, with spin. DFT starts from a learned potential's guess (PET-MAD or PET-OMat) where that lies near the starting structure, and from the starting structure too where the guess goes far. A few collinear magnetic orders are tried wherever a moment survives, and the relaxation keeps the starting symmetry unless such an order lowers it. All this is at 0 K, for perfectly ordered crystals, without zero-point energy, spin–orbit coupling, a Hubbard U or long-range dispersion forces."}, "values": {"volume_Å3_per_atom": 13.97, "density_g_per_cm3": 12.74, "formation_energy_eV_per_atom": -0.262, "band_gap_eV": 0.0, "magnetic_order": "none"}, "structure": {"cell": {"a": 4.817}, "sites": [["Re", "4a", 0.1159, 0.1159, 0.1159], ["Si", "4a", 0.4056, 0.4056, 0.4056]], "relaxed_in": "RPBE", "starting_structure": "a measured one from the Crystallography Open Database", "before_relaxation": {"space_group": "P2_13", "cell": {"a": 4.775}, "sites": [["Re", "4a", 0.11, 0.11, 0.11], ["Si", "4a", 0.41, 0.41, 0.41]]}}, "measured": ["Measured at an unlisted temperature: a = 4.775 Å (McNees and Searcy, Journal of the American Chemical Society 77, 5290, 1955; COD 4124670). The relaxed volume is 2.7% larger. In the measured cell, the relaxed fractional coordinates put every atom within 0.05 Å of its measured place."], "notes_on_the_results": {"notes": ["Relaxed ReSi: space group P2_13, 8 atoms in the primitive cell, 13.97 Å³ per atom, 12.74 g/cm³", "Neighbours: Re has 7 Si (1 at 2.42, 3 at 2.52 and 3 at 2.71 Å) and 6 Re at 2.95 Å. Si has 7 Re (1 at 2.42, 3 at 2.52 and 3 at 2.71 Å). The shortest Si–Si distance is 2.98 Å.", "Formation energy: −0.262 eV per atom, from hcp Re (space group P6_3/mmc) and Si (space group Fd-3m).", "Magnetism: no moments. No lower state came from starting with parallel or opposed spins.", "Band gap (RPBE): none, so it is a metal. The density of states at the Fermi level, averaged over about 0.1 eV, is 0.68 per eV per atom."]}, "run_times": {"this_calculation": ["RPBE single point, 9 runs: from 3 s (8 atoms, 250 k-points, light settings) to 10 s (16 atoms, 5×5×5 k-mesh, spin-polarised, light settings) on 4 vCPUs (AMD EPYC), summing to 49 s.", "RPBE single point, 3 runs (16 atoms, 216 k-points, spin-polarised, light settings): 7 to 9 s each on 16 vCPUs (AMD EPYC), summing to 23 s.", "RPBE relaxation (8 atoms, 432 k-points, 6 steps): 7 s on 4 vCPUs (AMD EPYC).", "RPBE single point with band energies (8 atoms, 432 k-points, bands at 121 k-points): 10 s on 4 vCPUs (AMD EPYC).", "Together these used 11 vCPU-minutes."]}}